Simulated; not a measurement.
{"formula": "Cu12Sb4S13", "space_group": "I-43m", "property": "the elastic constants, and the bulk, shear and Young's moduli", "method": {"name": "small strains, starting from the crystal as relaxed in r²SCAN+rVV10", "program": "our DFT code", "run_in": "r²SCAN+rVV10", "as_run": ["Our DFT code strained the relaxed crystal, in r²SCAN+rVV10."], "in_general": "The cell is strained slightly along each independent direction, its atoms are relaxed, and the elastic constants are read from the stresses, in the ground state's own method and magnetic order. The moduli are Hill's means for a dense polycrystal at 0 K. They say how a perfect crystal gives at first, and nothing of when it yields or breaks. Our DFT code, VASP or ABINIT gives the forces and stresses, and our own scripts fit the constants to them. Outside our DFT code they also relax the atoms, and they correct VASP's stress for its cutoff.", "caveats": ["The ground state's runs didn't search the filling of the open d or f shell, so a state of lower energy, perhaps with a gap, may have been missed."]}, "notes": ["Our DFT code strained the relaxed crystal, in r²SCAN+rVV10."], "caution": "Some of these results are doubtful; see the notes after them.", "values": {"bulk_modulus_in_GPa": null, "shear_modulus_in_GPa": null, "Young's_modulus_in_GPa": null}, "structure": {"cell": {"a": 10.248}, "sites": [["Cu", "12d", 0.25, 0.5, 0], ["Cu", "12e", 0.2221, 0, 0], ["Sb", "8c", 0.227, 0.227, 0.227], ["S", "2a", 0, 0, 0], ["S", "24g", 0.1166, 0.1166, 0.635]], "relaxed_in": "r²SCAN+rVV10", "starting_structure": "a measured one from the Crystallography Open Database"}, "notes_on_the_results": {"notes": ["Stiffness: a strain of about 2% moves atoms by up to 0.47 Å, too far for the stresses to be taken as linear in it, so there are no reliable elastic constants. The crystal is very soft along that motion, or unstable. Atoms of the site Cu2 move furthest, one of them roughly along [10−1], under the strain ε₃ = −2%, ε₆ = +3%.", "A linear fit to the stresses all the same gives, in GPa, C₁₁ = 85.4, C₁₂ = 56.9, C₄₄ = 13.4 (atoms relaxed under strains of about 2%). Hill's mean of those gives a bulk modulus of 66.4 GPa and a shear modulus of 13.8 GPa. These numbers may be far off, and don't count as results."]}, "run_times": {"this_calculation": ["Our DFT code, r²SCAN+rVV10 relaxation in a fixed cell for the elastic constants, 3 runs (29 atoms, 8×8×8 k-mesh, spin-polarised): from 4.6 min (3 steps) to 62 min (11 steps) on 16 vCPUs (AMD EPYC), summing to 2.0 h."]}}